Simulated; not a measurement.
{"formula": "Rb3Na3ZnF8", "space_group": "R-3m", "property": "Bader charges", "method": {"name": "r²SCAN, with Bader's analysis of the density", "program": "our DFT code", "known_error": "In our tests on over 100 crystals, our DFT code's and VASP's mean charges of an element differed by 0.01 e in the median, and by about 0.3 e at most, in perchlorates, where our DFT code's match a calculation with all the electrons."}, "notes": ["A Bader charge is not an oxidation state: in a salt it's usually smaller, and in an alloy it also counts how the atoms share the space.", "Our own script averages the atoms' charges, and gives any maximum of the density on a bond between two like atoms of a non-metal or metalloid to those atoms.", "The remaining notes are on the crystal's structure and ground state.", "The gap of a halide in r²SCAN is typically 25 to 35% too narrow, by our tests."], "structure": {"cell": {"a": 6.835, "c": 18.757}, "sites": [["Rb", "9d", 0.5, 0, 0.5], ["Na", "9e", 0.5, 0, 0], ["Zn", "3a", 0, 0, 0], ["F", "6c", 0, 0, 0.2678], ["F", "18h", 0.1467, 0.8533, 0.0599]], "relaxed_in": "r²SCAN", "starting_structure": "a calculated one from the Alexandria database"}, "values": {"mean_charges_e": {"Rb": 0.88, "Na": 0.9, "Zn": 1.48, "F": -0.86}, "mean_basin_volumes_Å3": {"Rb": 23.5, "Na": 8.6, "Zn": 8.9, "F": 16.7}}, "ground_state": {"method": "r²SCAN", "program": "our DFT code", "energy_above_hull_meV_per_atom": 77, "magnetic_order": "none"}, "notes_on_the_results": {"notes": ["The basins leave out 6% of the cell, where the density is under 0.001 electrons per bohr³."]}, "run_times": {"this_property": ["Our DFT code, r²SCAN single point with Bader charges (15 atoms, 196 k-points): 27 s on 4 vCPUs (Intel Xeon)."]}}